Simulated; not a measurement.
{"formula": "TlCu3Se2", "space_group": "C2/m", "property": "Seebeck coefficient against doping and temperature", "of": {"carriers": "holes"}, "method": {"name": "Boltzmann equation at a constant relaxation time, on r²SCAN's bands with spin–orbit coupling", "program": "The DFT code and BoltzTraP2 26.3.1", "known_error": "In our tests on 18 doped crystals with gaps under 1 eV in r²SCAN, it missed 76 measured coefficients by 24 μV/K in the median, and nine in ten by under 100."}, "notes": ["BoltzTraP2 interpolated the bands from 498 k-points that symmetry leaves distinct, and misses further points near the edges by about 1 meV.", "The undoped values hang on the gap, and the coefficient above all on the assumption that electrons and holes have the same relaxation time.", "Each mass is that of one parabolic band with as many holes and the same conductivity or Seebeck coefficient. Those are of the holes alone, and count the undoped crystal's own among them.", "While one sign of carrier conducts, the coefficient depends on how the relaxation time changes with energy, and not on its length. The second set of values has scattering in proportion to the density of states, which in doped crystals missed measurements by more, nearly always falling short, and sometimes had the wrong sign.", "Doping only moves the Fermi level in the static crystal's bands, which is crude at 10²¹ per cm³. Phonon drag and polarons are left out, and whether the crystal can be so doped or so heated isn't calculated.", "The remaining notes are on the crystal's structure and ground state.", "The ground state's two gaps alone don't show whether spin–orbit coupling has inverted the bands.", "r²SCAN puts Cu's and Ag's filled d levels too high, so such a compound's gap is typically 0.6 to 1.1 eV too narrow, and can close.", "With spin–orbit coupling a gap in r²SCAN is usually too narrow, unless the bands are inverted, so it needn't be nearer the real one than the gap without."], "caution": "Some of these results are doubtful; see the notes after them.", "structure": {"cell": {"a": 14.901, "b": 3.908, "c": 8.649, "beta": 110.33}, "sites": [["Tl", "4i", 0.1386, 0, 0.0481], ["Cu", "4i", 0.057, 0, 0.4111], ["Cu", "4i", 0.3127, 0, 0.5472], ["Cu", "4i", 0.4195, 0, 0.3754], ["Se", "4i", 0.1925, 0, 0.674], ["Se", "4i", 0.4732, 0, 0.774]], "relaxed_in": "r²SCAN", "starting_structure": "a calculated one from the Materials Project"}, "values": {"net_doping_per_cm3": [1e+18, 1e+19, 1e+20, 1e+21], "seebeck_coefficient_microvolt_per_K": {"300 K": [130, 312, 151, 45], "600 K": [-77, -10, 203, 93], "900 K": [-88, -74, 64, 130]}, "seebeck_coefficient_with_scattering_by_density_of_states_microvolt_per_K": {"300 K": [-78, 211, 83, 16], "600 K": [-133, -108, 88, 38], "900 K": [-112, -108, -49, 56]}, "seebeck_coefficient_by_axis_microvolt_per_K": {"best conducting": {"300 K": [294, 317, 148, 34], "600 K": [69, 131, 214, 81], "900 K": [26, 42, 149, 121]}, "second": {"300 K": [-379, 310, 171, 100], "600 K": [-264, -250, 190, 150], "900 K": [-204, -200, -86, 170]}, "third": {"300 K": [-82, 184, 206, 49], "600 K": [-243, -200, 79, 100], "900 K": [-226, -221, -146, 123]}}, "conductivity_over_relaxation_time_1e18_per_ohm_m_s": {"300 K": [0.14, 0.54, 4.5, 24], "600 K": [1.7, 1.7, 3.6, 23], "900 K": [5.3, 5.2, 5.3, 21]}, "conductivity_over_relaxation_time_by_axis_1e18_per_ohm_m_s": {"best conducting": {"300 K": [0.29, 1.5, 12, 58], "600 K": [2.9, 3.1, 9.1, 53], "900 K": [8.3, 8.4, 11, 48]}, "second": {"300 K": [0.08, 0.097, 0.85, 11], "600 K": [1.6, 1.3, 1.1, 11], "900 K": [4.8, 4.6, 3.3, 11]}, "third": {"300 K": [0.036, 0.062, 0.48, 3.7], "600 K": [0.76, 0.65, 0.69, 3.7], "900 K": [2.8, 2.7, 1.9, 3.6]}}, "undoped_seebeck_coefficient_microvolt_per_K": {"300 K": -54, "600 K": -84, "900 K": -90}, "undoped_seebeck_coefficient_with_scattering_by_density_of_states_microvolt_per_K": {"300 K": -198, "600 K": -136, "900 K": -112}, "undoped_seebeck_coefficient_by_axis_microvolt_per_K": {"best conducting": {"300 K": 156, "600 K": 62, "900 K": 25}, "second": {"300 K": -400, "600 K": -265, "900 K": -205}, "third": {"300 K": -247, "600 K": -247, "900 K": -227}}, "undoped_conductivity_over_relaxation_time_1e18_per_ohm_m_s": {"300 K": 0.13, "600 K": 1.8, "900 K": 5.3}, "undoped_conductivity_over_relaxation_time_by_axis_1e18_per_ohm_m_s": {"best conducting": {"300 K": 0.23, "600 K": 2.9, "900 K": 8.3}, "second": {"300 K": 0.12, "600 K": 1.6, "900 K": 4.9}, "third": {"300 K": 0.042, "600 K": 0.78, "900 K": 2.9}}, "undoped_carriers_of_each_sign_per_cm3": {"300 K": 9.9e+17, "600 K": 1.7e+19, "900 K": 6.4e+19}, "fermi_level_below_the_valence_band_top_eV": {"300 K": [-0.08, -0.03, 0.05, 0.19], "600 K": [-0.1, -0.09, -0.01, 0.17], "900 K": [-0.12, -0.11, -0.06, 0.15]}, "conductivity_mass_in_electron_masses": {"300 K": [0.52, 0.53, 0.62, 1.2], "600 K": [0.79, 0.79, 0.84, 1.2], "900 K": [1.0, 1.0, 1.1, 1.4]}, "seebeck_mass_in_electron_masses": {"300 K": [1.2, 1.3, 1.3, 1.5], "600 K": [1.4, 1.4, 1.5, 1.7], "900 K": [1.6, 1.6, 1.6, 1.7]}, "highest_power_factor_over_relaxation_time_1e10_W_per_m_K2_s": {"300 K": 10, "600 K": 23, "900 K": 35}, "doping_at_that_power_factor_per_cm3": {"300 K": 1e+20, "600 K": 4e+20, "900 K": 1e+21}, "seebeck_coefficient_at_that_power_factor_microvolt_per_K": {"300 K": 151, "600 K": 144, "900 K": 130}, "gap_of_these_bands_eV": 0.16}, "ground_state": {"method": "r²SCAN", "program": "dft", "energy_above_hull_meV_per_atom": 20, "magnetic_order": "none"}, "notes_on_the_results": {"notes": ["The undoped crystal's own electrons and holes change the coefficient by 10 μV/K or more up to 10¹⁹ per cm³ at 300 K, up to 10²⁰ at 600 K and up to 10²⁰ at 900 K, and the second set's often at heavier doping and lower temperature too. Those values, of which some even have their sign reversed, hang on the gap, and on giving electrons and holes the same relaxation time. r²SCAN usually makes a gap too narrow. HSE06 gives these bands a gap of 0.62 eV.", "The bands have a gap of 0.16 eV, against a gap of 0.28 eV without spin–orbit coupling.", "Within 0.3 eV of their top, the valence bands have maxima at the zone-boundary point k = (0, 0, 0.5) (one valley), at the zone-boundary point k = (0, 0, 0.5) (one valley, 0.14 eV lower) and at the zone-boundary point k = (1, 0, 0) (one valley, 0.25 eV lower). Here k is in the reciprocal axes of the conventional cell. Valleys with a barrier of under 15 meV between them count as one.", "The values without an axis are for grains of all orientations side by side. In so low a symmetry the axes are the conductivity's principal ones, which are found anew at each doping and temperature. It can conduct under 5% as well along the third as it does at best, so the coefficient there is of little use, and a few carriers of the other sign can set it.", "The highest power factor is sought among the dopings of 10¹⁷ to 10²¹ per cm³ that give the coefficient the carriers' own sign, and leave the Fermi level within 0.5 eV of the gap. At 900 K it is still rising at one of those limits."]}, "run_times": {"this_property": ["r²SCAN+SOC single point with band energies, 5 runs (12 atoms, 96 k-points): from 33 s (bands at 110 k-points) to 92 s (bands at 128 k-points) on 16 vCPUs, summing to 4.1 min.", "BoltzTraP2, band interpolation and Boltzmann transport (12 atoms, 9 bands, 498 irreducible k-points): 7 s on 4 vCPUs (Intel Xeon).", "BoltzTraP2, band interpolation and search for valleys (12 atoms, 9 bands, 498 irreducible k-points): 5 s on 4 vCPUs (Intel Xeon).", "Together these used 67 vCPU-minutes."]}}